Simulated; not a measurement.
{"formula": "CeFe4P12", "space_group": "Im-3", "property": "point defect", "of": {"defect": "As on P's site"}, "method": {"name": "r²SCAN supercell at one k-point, searched from several starting structures in PBEsol, corrected for its size, and set against HSE06's band edges", "program": "VASP 6.6.1, with our DFT code for the band edges and the permittivity, and pydefect 0.10.1 for the correction"}, "notes": ["An electron that might trap itself beside it wasn't sought. Only the nearest neighbours are listed, so longer bonds may be left out. HSE06 may make the gap of a non-magnetic compound of Fe far too wide, as it does pyrite's by over 1 eV, so levels may lie nearer one edge or both than is given. The edges' error also passes into the formation energies of charged states, and of those with a shallow or localised carrier.", "The remaining notes are on the crystal's structure and ground state.", "r²SCAN leaves the 4f electron of trivalent Ce at the Fermi level, which can make an insulator a metal. A partly filled 4f shell has several states in r²SCAN, and a calculation can end in one that is up to 0.1 eV per atom above the lowest."], "caution": "Some of these results are doubtful; see the notes after them.", "values": {"host_band_gap_eV": 1.15, "stable_charges": [0], "transition_levels": [], "formation_energy_with_fermi_level_at_valence_band_top_eV": {"0": 0.2}, "formation_energy_with_fermi_level_in_mid_gap_eV": 0.2, "growth_for_these_energies": {"favours_the_defect": "most", "chemical_potentials_from_elements_at_0_K_eV": {"As": 0.0, "P": -0.36}, "in_equilibrium_with": ["elemental As", "solid FeP₂ from the Materials Project", "solid CeAs from the Materials Project"]}}, "structure": {"cell": {"a": 7.761}, "sites": [["Ce", "2a", 0, 0, 0], ["Fe", "8c", 0.25, 0.25, 0.25], ["P", "24g", 0, 0.151, 0.3513]], "relaxed_in": "r²SCAN", "starting_structure": "a calculated one from the Materials Project"}, "ground_state": {"method": "r²SCAN", "program": "our DFT code", "energy_above_hull_meV_per_atom": 0, "magnetic_order": "none"}, "notes_on_the_results": {"notes": ["Charges from +2 to −2 were calculated, in a supercell of 68 atoms whose images lie 11.0 Å apart. There, at one mean-value k-point, away from Γ, VASP relaxed 15 defect structures with PBEsol, and then, with r²SCAN, the best at each charge that the defect held. A relaxation stops, often at its first step in the second functional, once it is predicted to gain under 4 meV more in the first or 8 meV in the second, and that gain is counted. One that runs out of steps may have up to 50 meV left. The size correction (after Kumagai and Oba) uses a static permittivity of 38.", "Aligned by the mean electrostatic potential, HSE06's valence-band top lies 0.43 eV below r²SCAN's, and its conduction-band bottom 0.16 eV above r²SCAN's, whose gap is 0.56 eV with the supercell's settings. Unless it is said below, a deep level stays put while those edges move, so its depth changes by that edge's shift.", "The defect is neutral at every Fermi level, with no level in the gap.", "At a charge of 0, it has 2 Fe at 2.30 Å and 2 P at 2.37 to 2.40 Å, where P had 2 Fe at 2.23 Å and 2 P at 2.31 to 2.34 Å.", "Much of the conduction-band bottom lies on Ce, whose 4f levels r²SCAN misplaces, so the defect's levels are less sure than usual.", "These further numbers aren't settled. A state at a charge of −1 isn't counted, since a carrier is too loosely held for this method to be trusted on its energy. If it is counted, then by r²SCAN's own states, at 0 and −1, (0/−1) lies 0.14 eV below the conduction-band bottom. A carrier in a wide orbital is counted from its band edge there, and moves with it from r²SCAN to HSE06. The energy of so spread an electron depends on the cell. At its one k-point, the perfect crystal's lowest empty level lies 0.02 eV above the conduction-band bottom.", "The remaining notes are on the crystal's structure and ground state.", "At its size, the gap in r²SCAN is typically 20 to 40% too narrow, by our tests, and can be under half the real one."], "on_the_method": {"known_error": "This sort of defect wasn't checked systematically, but donors' levels deeper than 0.1 eV were 0.4 eV from measured ones on average, and anion vacancies' 0.6 eV; formation energies were 0.5 eV off for Schottky and Frenkel pairs, nearly all in halides, and a like calculation of neutral oxygen vacancies was 0.8 eV off."}}, "run_times": {"this_property": ["Our DFT code, r²SCAN single point (17 atoms, 4×4×4 k-mesh): 22 s on 4 vCPUs (Intel Xeon Platinum 8175M).", "Our DFT code, HSE06 single point with band energies (17 atoms, 4×4×4 k-mesh, bands at 1 k-point): 54 s on 16 vCPUs (Intel Xeon).", "Our DFT code, r²SCAN single point with band energies (17 atoms, 5×5×5 k-mesh, bands at 4 k-points): 10 s on 4 vCPUs (Intel Xeon).", "Our DFT code, r²SCAN DFPT Γ-point phonons, permittivity and Born charges with their ground state (17 atoms, 6×6×6 k-mesh, 8×8×8 k-mesh for the field's response in a reduced basis): 9.9 min on 16 vCPUs (AMD EPYC).", "pydefect, finite-size charge corrections, 13 runs: 2 to 3 s each on 4 vCPUs, summing to 32 s.", "Its runs, timed or not, include those on the perfect crystal, and any on an element, but not those behind its hull of competing phases."]}}